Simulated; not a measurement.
{"formula": "Ge", "space_group": "P4_32_12", "property": "piezoelectric response", "method": {"name": "r²SCAN, from the Berry phases and stresses of strained cells, the Born charges and the vibrations at Γ, at 0 K", "program": "dft", "known_error": "In our tests of r²SCAN on three crystals like wurtzite, d₃₃ was 2 to 20% from the measured one, and a soft crystal's coefficients, or those whose electrons' and atoms' parts largely cancel, can be much further off."}, "notes": ["The coefficients are the independent ones of one domain, in Voigt's notation, with x along a and y in the plane of a and b. e is for a held strain, and d for a free crystal. Both change sign in the inverted crystal.", "The remaining notes are on the crystal's structure and ground state.", "The measured crystal that matches it was made under high pressure, and may be only metastable at normal pressure.", "A real form can lie above another if it is made at high pressure or temperature. DFT can also misrank two forms, as r²SCAN puts rutile above anatase, and hcp Co above bcc."], "caution": "Some of these results are doubtful; see the notes after them.", "values": {"largest_longitudinal_e_C_per_m2": 0.0, "largest_longitudinal_d_pC_per_N": 0.0, "largest_shear_d_pC_per_N": 3.6, "size_of_hydrostatic_d_pC_per_N": 0.0, "largest_longitudinal_g_mV_m_per_N": 0.0, "largest_thickness_coupling_k2_percent": 0.0, "largest_shear_thickness_coupling_k2_percent": 0.1, "largest_clamped_film_e31f_C_per_m2": 0.2, "largest_harvesting_figure_GPa": 0.17, "e_C_per_m2": {"e14": -0.2}, "d_pC_per_N": {"d14": -3.6}, "elastic_constants_GPa": {"C11": 169, "C12": 18.4, "C13": 28.0, "C33": 96.3, "C44": 56.7, "C66": 46.2}}, "structure": {"cell": {"a": 5.948, "c": 7.09}, "sites": [["Ge", "4a", 0.0846, 0.0846, 0], ["Ge", "8b", 0.1272, 0.6692, 0.9944]], "relaxed_in": "r²SCAN", "starting_structure": "a measured one from the Crystallography Open Database"}, "ground_state": {"method": "r²SCAN", "program": "dft", "energy_above_hull_meV_per_atom": 177, "magnetic_order": "none"}, "notes_on_the_results": {"notes": ["Its symmetry allows a shear response alone, and no longitudinal one. Of e₁₄, −0.19 comes from the electrons with the atoms held, and −0.01 from the atoms' shifts.", "A plate's most nearly longitudinal thickness vibration has a coupling k² of under 0.1%, however the plate is cut. A shear thickness vibration's k² is up to 0.1%, with the normal along (x, y, z) = (0.71, 0.00, 0.71). Its motion is along (x, y, z) = (0.00, 1.00, 0.00), with an e of 0.10 C/m² in size and a stiffness at zero field of 51.4 GPa. The static permittivity along that normal is 25.8.", "In a film that its substrate holds in the plane, the transverse coefficient e₃₁,f, which is the charge on its faces for a stretch in the plane, is up to 0.20 C/m² in size, with the film's normal along (x, y, z) = (0.37, 0.92, 0.09). With that normal, e₃₁,f is −0.20 C/m² for a stretch along (x, y, z) = (−0.68, 0.21, 0.70), against +0.20 for one across that. Of the −0.20, −0.19 comes from the electrons with the atoms held, and −0.01 from the atoms' shifts. The harvesting figure e₃₁,f²/ε is up to 0.17 GPa, with the normal along (x, y, z) = (0.38, 0.92, 0.10), where the film's relative permittivity is 28.5.", "The largest shear coefficient of any cut is 3.6 pC/N in size, with the field along any direction normal to c, and the shear in the plane normal to the field. The crystal isn't polar, so an equal pressure on all sides gives no polarisation.", "A run warned that its k-mesh is coarse for the Berry phase, since the states at two neighbouring points overlap by only 0.76. So e and the figures that follow from it may be off, by an amount that we haven't tested.", "The remaining notes are on the crystal's structure and ground state.", "Another structure of this formula, a measured one (COD 9011999) in space group Fd-3m, lies 176 meV per atom below the crystal.", "At its size, the gap in r²SCAN is typically 20 to 40% too narrow, by our tests, and can be under half the real one."]}, "run_times": {"this_property": ["r²SCAN DFPT Γ-point phonons, permittivity and Born charges with their ground state (12 atoms, 150 k-points, further k-points of its own for the field's response): 1.9 min on 16 vCPUs (AMD EPYC).", "r²SCAN single point with Berry-phase polarisation (12 atoms, 448 k-points): 34 s on 4 vCPUs (Intel Xeon).", "r²SCAN single point with Berry-phase polarisation, 4 runs (12 atoms, 448 k-points): 12 to 24 s each on 16 vCPUs (AMD EPYC), summing to 73 s.", "Together these used 53 vCPU-minutes."]}}